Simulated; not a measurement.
{"formula": "MgMnO3", "space_group": "R-3", "property": "shifts of the vibrations at Γ with pressure", "method": {"name": "harmonic modes at Γ, from force constants by displacements in r²SCAN+U, in cells with 2% less and more volume, with the shape and atoms relaxed, in the same magnetic order", "program": "The DFT code, with our own scripts for the modes and their slopes", "known_error": "We haven't tested a magnet's slopes against measurement, but in 14 insulators without moments, half of 62 measured slopes, all under 10 cm⁻¹ per GPa, were met within 0.4."}, "notes": ["A Grüneisen parameter is −d ln ν/d ln V, and a slope is that times the frequency over the bulk modulus, both at zero pressure and 0 K.", "Polar modes are taken at their transverse frequencies.", "In our tests, two codes' Grüneisen parameters differed by up to 0.15 for lines above 170 cm⁻¹, and mostly by up to 0.4 for those from 90 to 150, and none under 90 was compared.", "The remaining notes are on the crystal's structure and ground state.", "In our tests on oxides, the gap in r²SCAN with a U missed measured ones by 0.5 eV on average, and was about as often too wide as too narrow.", "r²SCAN+U can choose the wrong magnetic order, or give one to a crystal that really has none."], "caution": "The crystal's structure or ground state is in some doubt; see the notes after the results.", "structure": {"cell": {"a": 4.943, "c": 13.712}, "sites": [["Mg", "6c", 0, 0, 0.1407], ["Mn", "6c", 0, 0, 0.342], ["O", "18f", 0.0182, 0.3753, 0.9222]], "relaxed_in": "r²SCAN+U (U = 1.7 eV on Mn)", "starting_structure": "a calculated one from the Materials Project"}, "values": {"highest_mode_slope_cm-1_per_GPa": 4.6, "highest_mode_gruneisen_parameter": 1.2, "least_gruneisen_parameter_of_modes_from_50_cm-1": 0.96, "modes": [{"frequency_cm-1": 261, "symmetry": "Ag", "allowed_in": "Raman", "gruneisen_parameter": 1.29, "slope_cm-1_per_GPa": 1.9, "kinetic_energy_and_motion": "Mn 53%, Mg 43%"}, {"frequency_cm-1": 299, "symmetry": "Eg", "allowed_in": "Raman", "gruneisen_parameter": 1.19, "slope_cm-1_per_GPa": 2.0, "kinetic_energy_and_motion": "O 80%, Mg 20%"}, {"frequency_cm-1": 308, "symmetry": "Eu", "allowed_in": "infrared", "gruneisen_parameter": 1.94, "slope_cm-1_per_GPa": 3.3, "kinetic_energy_and_motion": "Mg 73%, Mn 22%; stretches Mg–O"}, {"frequency_cm-1": 310, "symmetry": "Au", "allowed_in": "infrared", "gruneisen_parameter": 1.7, "slope_cm-1_per_GPa": 2.9, "kinetic_energy_and_motion": "Mg 50%, O 50%; stretches Mg–O"}, {"frequency_cm-1": 326, "symmetry": "Ag", "allowed_in": "Raman", "gruneisen_parameter": 1.21, "slope_cm-1_per_GPa": 2.2, "kinetic_energy_and_motion": "Mg 52%, Mn 44%"}, {"frequency_cm-1": 353, "symmetry": "Eg", "allowed_in": "Raman", "gruneisen_parameter": 0.96, "slope_cm-1_per_GPa": 1.9, "kinetic_energy_and_motion": "Mg 51%, Mn 29%, O 20%"}, {"frequency_cm-1": 402, "symmetry": "Eu", "allowed_in": "infrared", "gruneisen_parameter": 1.01, "slope_cm-1_per_GPa": 2.2, "kinetic_energy_and_motion": "O 88%"}, {"frequency_cm-1": 417, "symmetry": "Au", "allowed_in": "infrared", "gruneisen_parameter": 1.68, "slope_cm-1_per_GPa": 3.9, "kinetic_energy_and_motion": "O 56%, Mg 30%; stretches Mg–O"}, {"frequency_cm-1": 428, "symmetry": "Ag", "allowed_in": "Raman", "gruneisen_parameter": 1.14, "slope_cm-1_per_GPa": 2.7, "kinetic_energy_and_motion": "O 96%"}, {"frequency_cm-1": 432, "symmetry": "Eg", "allowed_in": "Raman", "gruneisen_parameter": 1.06, "slope_cm-1_per_GPa": 2.5, "kinetic_energy_and_motion": "Mn 64%, Mg 24%"}, {"frequency_cm-1": 504, "symmetry": "Eu", "allowed_in": "infrared", "gruneisen_parameter": 1.49, "slope_cm-1_per_GPa": 4.2, "kinetic_energy_and_motion": "O 77%, Mn 22%; stretches Mn–O"}, {"frequency_cm-1": 513, "symmetry": "Eg", "allowed_in": "Raman", "gruneisen_parameter": 1.3, "slope_cm-1_per_GPa": 3.7, "kinetic_energy_and_motion": "O 94%; stretches Mn–O"}, {"frequency_cm-1": 545, "symmetry": "Ag", "allowed_in": "Raman", "gruneisen_parameter": 1.36, "slope_cm-1_per_GPa": 4.1, "kinetic_energy_and_motion": "O 97%; stretches Mn–O"}, {"frequency_cm-1": 589, "symmetry": "Eu", "allowed_in": "infrared", "gruneisen_parameter": 1.44, "slope_cm-1_per_GPa": 4.7, "kinetic_energy_and_motion": "O 92%; stretches Mg–O and Mn–O"}, {"frequency_cm-1": 610, "symmetry": "Au", "allowed_in": "infrared", "gruneisen_parameter": 1.05, "slope_cm-1_per_GPa": 3.6, "kinetic_energy_and_motion": "O 58%, Mn 41%; stretches Mn–O"}, {"frequency_cm-1": 635, "symmetry": "Au", "allowed_in": "infrared", "gruneisen_parameter": 1.24, "slope_cm-1_per_GPa": 4.4, "kinetic_energy_and_motion": "O 98%; stretches Mn–O"}, {"frequency_cm-1": 646, "symmetry": "Eg", "allowed_in": "Raman", "gruneisen_parameter": 1.45, "slope_cm-1_per_GPa": 5.2, "kinetic_energy_and_motion": "O 94%; stretches Mn–O and Mg–O"}, {"frequency_cm-1": 689, "symmetry": "Ag", "allowed_in": "Raman", "gruneisen_parameter": 1.2, "slope_cm-1_per_GPa": 4.6, "kinetic_energy_and_motion": "O 99%; stretches Mn–O and Mg–O"}], "bulk_modulus_GPa": 181, "percent_change_of_axes_for_1_percent_of_volume": {"a": 0.29, "c": 0.41}}, "ground_state": {"method": "r²SCAN+U", "program": "dft", "energy_above_hull_meV_per_atom": 0, "magnetic_order": "ferromagnetic"}, "notes_on_the_results": {"notes": ["A separate calculation of its harmonic spectrum, by frozen waves, found no imaginary mode at its own wavevectors.", "The remaining notes are on the crystal's structure and ground state.", "Learned potentials relaxed some other structures of this formula and put them higher, and DFT didn't calculate them, so one may still be lower."]}, "run_times": {"this_property": ["r²SCAN+U relaxation in a fixed cell, 5 runs (10 atoms, 432 k-points, spin-polarised): from 8 s (1 step) to 19 s (4 steps) on 16 vCPUs (AMD EPYC), summing to 65 s.", "r²SCAN+U finite-difference Γ-point phonons with their ground state, 3 runs (10 atoms, 196 k-points, spin-polarised): 75 to 88 s each on 16 vCPUs (Intel Xeon), summing to 4.0 min.", "Together these used 81 vCPU-minutes."]}}